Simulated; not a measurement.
{"formula": "Sr5Mn2N6", "space_group": "C2/c", "property": "Bader charges", "method": {"name": "r²SCAN, with Bader's analysis of the density", "program": "our DFT code", "known_error": "In our tests on over 100 crystals, our DFT code's and VASP's mean charges of an element differed by 0.01 e in the median, and by about 0.3 e at most, in perchlorates, where our DFT code's match a calculation with all the electrons."}, "notes": ["Sites are numbered by element in the order of the structure's list, and are given only where an element's atoms differ by 0.05 e or more.", "A Bader charge is not an oxidation state: in a salt it's usually smaller, and in an alloy it also counts how the atoms share the space.", "Our own script averages the atoms' charges, and gives any maximum of the density on a bond between two like atoms of a non-metal or metalloid to those atoms.", "The remaining notes are on the crystal's structure and ground state.", "r²SCAN can choose the wrong magnetic order, or give one to a crystal that really has none."], "caution": "The crystal's structure or ground state is in some doubt; see the notes after the results.", "structure": {"cell": {"a": 10.217, "b": 6.693, "c": 13.211, "beta": 101.85}, "sites": [["Sr", "4e", 0, 0.1236, 0.25], ["Sr", "8f", 0.0636, 0.2358, 0.9972], ["Sr", "8f", 0.1587, 0.4052, 0.7163], ["Mn", "8f", 0.2281, 0.3878, 0.4332], ["N", "8f", 0.062, 0.4546, 0.374], ["N", "8f", 0.1494, 0.0434, 0.6424], ["N", "8f", 0.2182, 0.0619, 0.4335]], "relaxed_in": "r²SCAN", "starting_structure": "a calculated one from the Materials Project"}, "values": {"mean_charges_e": {"Sr": 1.44, "Mn": 1.31, "N": -1.63}, "charges_of_unlike_sites_e": {"N1": -1.64, "N2": -1.71, "N3": -1.55}, "mean_basin_volumes_Å3": {"Sr": 18.5, "Mn": 9.8, "N": 18.2}}, "ground_state": {"method": "r²SCAN", "program": "our DFT code", "energy_above_hull_meV_per_atom": 50, "magnetic_order": "antiferromagnetic"}, "notes_on_the_results": {"notes": ["The remaining notes are on the crystal's structure and ground state.", "Against the structure on which the magnetic orders were first compared, the lowest one's relaxation strains the crystal by up to 2.5% and shifts atoms by up to 0.14 Å.", "Without a U, the gap in r²SCAN of a compound with moments on an open d shell can be several times too narrow."]}, "run_times": {"this_property": ["Our DFT code, r²SCAN single point with Bader charges (26 atoms, 96 k-points, spin-polarised): 2.7 min on 16 vCPUs (AMD EPYC)."]}}